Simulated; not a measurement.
{"material": "amorphous SiO₂/largely crystalline HfO₂ with an oxide layer of 75% P and 25% Ge", "family": "dipole layers between amorphous silica and largely crystalline hafnia", "design": {"dopant": "P", "codopant": "Ge", "share": 25}, "added_cations_1e14_per_cm2": {"Ge": 1.81, "P": 5.44}, "method": "Learned potentials made this structure. NEP89 quenched the two films, and PET-MAD relaxed them, and then, with every mass set to 25 u, melted the middle of the stack at 5000 K, held it at 3200 K for 4.5 ps, cooled it to 1400 K in 9 ps and then to 100 K, and relaxed it. r²SCAN at 500 eV (PAW, Γ point, dipole correction) then relaxed it for up to 12 steps, towards 0.12 eV/Å. Atoms tagged 0 stayed where the potentials put them, and those tagged 2 moved as one body. The undoped stacks' and crystalline oxides' values were calculated beforehand in the DFT code, with the same PAW files. A threshold shift is the vacuum step of a blank, which is the same stack with a layer of HfO₂, less this stack's. In trials with P alone, no chain of bonds joined the silica to the hafnia in 3 of 16 cells. The shift of such a cell is that of two separate faces with the oxide between them, and not of a bonded gate stack.", "check_against_measurements": "This method missed its check: for six elements, differences between mean shifts were 0.32 V off, where 0.25 was allowed and predicting no change gives 0.44. That supports a large change's direction, and not its size. The other quantities are unchecked. No measured shift was compared for Ge. No measured shift was compared for P.", "limits": "There is no silicon channel, gate metal or fixed charge, and the layer was put at the interface by hand. The potentials have no explicit long-range electrostatics. PET-MAD's energies favour large dipoles more than r²SCAN's do, so it probably exaggerates differences between layers. The slab's free faces can set its gap. The melt's height is fixed by an assumed volume for each oxide, which the added thickness mostly repeats.", "note": "This is one small glass. Its step scatters from glass to glass by 0.6 to 1.2 V, depending on the layer, so only the mean of many is a prediction. A state's shares are as the DFT code divides it among the atoms, and another division would give other shares.", "zero_of_the_shifts": "The blank only adds HfO₂ to HfO₂, which should shift nothing, yet its vacuum step lies 0.26 ± 0.05 V from that of the stack with no layer, for an unknown cause. So the zero of these shifts is unsure by about that much, and those from the blank were mostly more negative than the measured ones. This layer's mean shift is negative from the blank and positive from the stack with no layer, so the calculation doesn't show which way it moves a threshold.", "threshold_shift_of_all_cells_V": {"mean": -0.185, "standard_error": 0.107, "cells": 119, "mean_from_the_stack_with_no_layer": 0.08}, "r2SCAN": {"vacuum_step_hafnia_less_silica_eV": -0.635, "slab_gap_eV": 3.886, "highest_filled_state_shares": {"O": 0.96, "Si": 0.0, "Hf": 0.02, "Ge": 0.01, "P": 0.01}, "lowest_empty_state_shares": {"O": 0.42, "Si": 0.0, "Hf": 0.58, "Ge": 0.0, "P": 0.0}, "threshold_shift_V": -0.372, "largest_force_left_eV_per_angstrom": 0.273, "dopants": {"Ge": {"effective_coordination_number": 4.53, "oxygen_bond_angstrom": 1.796, "share_of_its_oxygens_on_Si": 0.0, "share_of_its_oxygens_on_Hf": 0.8}, "P": {"effective_coordination_number": 3.91, "oxygen_bond_angstrom": 1.534, "share_of_its_oxygens_on_Si": 0.43, "share_of_its_oxygens_on_Hf": 0.39}}, "Si_O_Si_bridges": 43, "oxygens_on_one_Si": 11, "O_O_bonds": 0}, "structure_from_the_learned_potentials": {"cell_angstrom": [10.5, 10.5, 30.0], "elements": "O Si O Si O O O O O O Si O Si O O O O Si O Si O O O Si O O Si O O O O Si Si Si O O Si O Si O O O O O O O Si Si Si O Si O Si Si O Si O O O O Si O Si Si O O O O O O Si O O Hf O O Hf Hf Hf Hf O Hf O O Hf O Hf Hf Hf Hf O Hf O O O Hf O O Hf Hf O O O O O O O O O O O Hf Hf O O O O O Hf O Hf Hf O Hf Hf O O O Hf O O O O O O O Hf O O O O O O O O Ge P O O O O O O O O P O Ge P P P O P O O O O O O O O", "tags": "011100111010010010100100011001100000111000110001110100000111101111111011211212222112122221111221122112222122121211212221211211122221121111121211111111111111111111111111111", "positions_angstrom": [[3.092, 1.121, 7.586], [1.934, 9.363, 10.985], [5.143, 5.649, 10.001], [6.97, 8.615, 11.17], [2.183, 6.984, 5.795], [3.866, 6.94, 7.836], [2.064, 2.314, 9.448], [2.383, 7.871, 10.825], [4.062, 1.135, 10.836], [9.058, 6.115, 8.504], [4.427, 0.057, 11.996], [5.565, 9.463, 7.428], [1.804, 0.98, 8.552], [10.484, 4.263, 9.036], [3.583, 2.873, 5.772], [0.832, 9.074, 6.433], [8.115, 4.475, 10.459], [8.568, 6.41, 6.994], [1.876, 10.221, 9.615], [7.041, 9.083, 7.989], [3.903, 4.361, 8.069], [0.409, 6.313, 10.61], [1.005, 6.893, 8.107], [4.42, 4.039, 6.555], [9.868, 6.897, 6.104], [7.228, 7.019, 11.342], [3.979, 4.617, 15.466], [9.535, 0.22, 5.425], [8.294, 2.97, 8.055], [1.568, 1.995, 11.825], [5.652, 9.485, 11.735], [8.001, 0.454, 5.958], [0.483, 0.132, 6.16], [3.167, 1.306, 5.981], [6.786, 10.088, 5.22], [8.024, 4.979, 6.371], [4.584, 4.991, 11.425], [8.406, 5.254, 12.984], [9.324, 4.258, 13.817], [7.524, 7.674, 7.236], [7.779, 2.079, 5.779], [0.487, 0.898, 7.607], [7.041, 8.949, 9.595], [8.318, 9.373, 11.838], [7.997, 10.326, 7.487], [5.934, 3.531, 6.762], [3.774, 6.914, 6.191], [9.068, 3.542, 9.438], [2.887, 2.303, 10.839], [2.947, 9.883, 12.174], [7.532, 3.424, 6.703], [6.022, 4.753, 12.143], [3.947, 5.738, 8.942], [5.308, 9.598, 5.831], [4.627, 8.132, 5.479], [0.841, 7.464, 6.583], [4.285, 0.281, 5.413], [1.287, 5.824, 12.734], [9.892, 8.982, 13.728], [9.817, 0.724, 12.549], [10.437, 2.092, 11.79], [4.343, 5.45, 5.727], [0.094, 5.915, 9.079], [7.447, 5.406, 11.659], [9.622, 2.28, 10.397], [3.534, 6.018, 12.058], [3.756, 3.582, 11.27], [2.578, 5.557, 9.808], [10.027, 3.227, 12.831], [1.712, 0.873, 5.348], [2.041, 6.314, 11.193], [4.102, 4.68, 17.07], [3.711, 3.152, 22.773], [5.721, 6.599, 20.77], [6.736, 4.888, 21.262], [8.911, 8.398, 24.728], [10.074, 9.268, 18.177], [10.208, 3.147, 24.356], [2.297, 8.399, 23.255], [4.96, 3.147, 24.357], [6.432, 10.147, 22.966], [4.657, 9.762, 17.469], [4.007, 9.669, 19.816], [8.96, 6.646, 22.77], [0.345, 10.102, 21.004], [8.911, 1.4, 24.728], [10.208, 6.646, 24.356], [10.209, 10.146, 24.357], [7.545, 1.397, 23.252], [2.606, 4.966, 19.309], [1.963, 8.47, 21.16], [5.721, 3.153, 20.845], [6.582, 3.05, 18.997], [8.96, 10.146, 22.77], [3.662, 8.4, 24.731], [5.993, 4.768, 18.03], [0.363, 9.36, 16.333], [3.662, 4.904, 24.732], [2.296, 4.9, 23.256], [8.135, 7.099, 17.551], [9.134, 7.059, 15.764], [0.852, 4.897, 24.778], [3.662, 1.4, 24.73], [8.911, 4.899, 24.728], [1.183, 6.649, 22.967], [6.596, 6.509, 18.955], [8.962, 3.148, 22.769], [6.105, 8.396, 24.776], [9.373, 0.196, 19.555], [6.433, 3.147, 22.967], [2.56, 3.024, 19.091], [4.959, 10.146, 24.357], [7.876, 1.416, 18.948], [6.469, 8.433, 21.124], [6.104, 1.397, 24.778], [4.718, 4.577, 19.702], [1.182, 3.148, 22.968], [1.183, 10.149, 22.968], [7.546, 4.897, 23.252], [4.5, 1.55, 20.636], [2.295, 1.399, 23.256], [0.32, 6.677, 20.709], [9.922, 8.372, 21.062], [7.545, 8.398, 23.253], [5.649, 10.275, 20.766], [1.888, 5.112, 21.104], [3.358, 8.346, 17.821], [3.711, 10.148, 22.772], [4.959, 6.646, 24.356], [6.432, 6.647, 22.965], [3.711, 6.65, 22.772], [9.295, 2.9, 19.115], [7.094, 1.414, 20.998], [0.853, 8.398, 24.78], [0.55, 4.605, 18.385], [1.688, 1.159, 21.184], [2.821, 1.172, 19.496], [3.944, 6.882, 19.992], [1.618, 6.883, 19.16], [0.853, 1.397, 24.78], [8.203, 9.074, 17.507], [6.104, 4.896, 24.778], [6.255, 0.046, 18.826], [1.322, 9.898, 19.19], [1.313, 7.12, 14.862], [2.827, 8.233, 19.515], [9.703, 9.692, 12.408], [8.612, 3.402, 15.017], [8.517, 4.963, 17.966], [6.506, 6.29, 16.434], [0.328, 9.289, 11.447], [5.124, 8.294, 15.917], [3.376, 0.654, 17.667], [9.547, 5.146, 20.277], [4.758, 1.062, 13.294], [5.098, 1.684, 14.672], [6.6, 7.377, 14.077], [10.35, 8.13, 15.273], [7.461, 2.7, 15.766], [5.774, 7.075, 15.256], [9.642, 4.392, 18.92], [4.986, 0.691, 15.752], [1.324, 5.712, 14.241], [6.656, 2.047, 14.528], [7.955, 1.694, 16.771], [0.023, 4.987, 14.654], [4.714, 5.912, 14.828], [6.481, 3.677, 16.329], [2.436, 4.834, 14.858], [9.754, 7.397, 18.689], [4.341, 3.062, 14.813]]}, "structure_after_r2SCAN": {"cell_angstrom": [10.5, 10.5, 30.0], "elements": "O Si O Si O O O O O O Si O Si O O O O Si O Si O O O Si O O Si O O O O Si Si Si O O Si O Si O O O O O O O Si Si Si O Si O Si Si O Si O O O O Si O Si Si O O O O O O Si O O Hf O O Hf Hf Hf Hf O Hf O O Hf O Hf Hf Hf Hf O Hf O O O Hf O O Hf Hf O O O O O O O O O O O Hf Hf O O O O O Hf O Hf Hf O Hf Hf O O O Hf O O O O O O O Hf O O O O O O O O Ge P O O O O O O O O P O Ge P P P O P O O O O O O O O", "tags": "011100111010010010100100011001100000111000110001110100000111101111111011211212222112122221111221122112222122121211212221211211122221121111121211111111111111111111111111111", "positions_angstrom": [[3.092, 1.121, 7.586], [1.955, 9.387, 10.979], [5.133, 5.677, 10.003], [6.992, 8.666, 11.172], [2.183, 6.984, 5.795], [3.866, 6.94, 7.836], [2.023, 2.348, 9.399], [2.403, 7.906, 10.72], [4.026, 1.125, 10.681], [9.058, 6.115, 8.504], [4.444, 0.127, 11.892], [5.565, 9.463, 7.428], [1.804, 0.98, 8.552], [10.477, 4.254, 8.976], [3.583, 2.873, 5.772], [0.832, 9.074, 6.433], [8.069, 4.493, 10.391], [8.568, 6.41, 6.994], [1.857, 10.241, 9.61], [7.041, 9.083, 7.989], [3.903, 4.361, 8.069], [0.405, 6.255, 10.592], [1.005, 6.893, 8.107], [4.42, 4.039, 6.555], [9.868, 6.897, 6.104], [7.196, 7.057, 11.265], [3.894, 4.885, 15.148], [9.535, 0.22, 5.425], [8.294, 2.97, 8.055], [1.586, 2.029, 11.786], [5.689, 9.592, 11.655], [8.001, 0.454, 5.958], [0.483, 0.132, 6.16], [3.167, 1.306, 5.981], [6.786, 10.088, 5.22], [8.024, 4.979, 6.371], [4.562, 4.979, 11.404], [8.396, 5.346, 12.861], [9.329, 4.391, 13.712], [7.524, 7.674, 7.236], [7.779, 2.079, 5.779], [0.487, 0.898, 7.607], [7.082, 8.987, 9.586], [8.369, 9.377, 11.835], [7.997, 10.326, 7.487], [5.934, 3.531, 6.762], [3.774, 6.914, 6.191], [9.059, 3.559, 9.419], [2.883, 2.317, 10.766], [2.994, 9.91, 12.139], [7.532, 3.424, 6.703], [6.005, 4.796, 12.121], [3.947, 5.738, 8.942], [5.308, 9.598, 5.831], [4.627, 8.132, 5.479], [0.841, 7.464, 6.583], [4.285, 0.281, 5.413], [1.248, 6.423, 12.762], [9.943, 9.142, 13.764], [9.81, 0.802, 12.502], [10.455, 2.162, 11.774], [4.343, 5.45, 5.727], [0.099, 5.895, 9.054], [7.409, 5.454, 11.573], [9.616, 2.329, 10.394], [3.435, 5.922, 12.035], [3.806, 3.551, 11.195], [2.569, 5.576, 9.779], [10.102, 3.345, 12.787], [1.712, 0.873, 5.348], [2.024, 6.376, 11.16], [3.984, 4.936, 16.738], [3.415, 3.719, 22.491], [5.306, 7.116, 20.471], [6.348, 5.452, 20.99], [8.615, 8.965, 24.446], [9.746, 9.496, 18.258], [9.912, 3.714, 24.074], [2.001, 8.966, 22.973], [4.664, 3.714, 24.076], [6.136, 10.714, 22.684], [4.364, 10.219, 17.267], [3.724, 10.163, 19.499], [8.664, 7.214, 22.488], [0.134, 10.732, 20.746], [8.615, 1.967, 24.446], [9.912, 7.214, 24.074], [9.913, 10.713, 24.075], [7.249, 1.964, 22.97], [2.221, 5.571, 19.052], [1.723, 9.144, 20.924], [5.359, 3.679, 20.605], [6.255, 3.478, 18.784], [8.664, 10.713, 22.489], [3.366, 8.967, 24.449], [5.742, 5.155, 17.783], [0.175, 9.533, 16.461], [3.366, 5.471, 24.45], [2.0, 5.468, 22.974], [7.758, 7.503, 17.307], [8.948, 7.292, 15.655], [0.556, 5.465, 24.496], [3.366, 1.968, 24.448], [8.616, 5.466, 24.447], [0.887, 7.216, 22.685], [6.149, 7.012, 18.641], [8.666, 3.715, 22.488], [5.809, 8.964, 24.494], [9.082, 0.671, 19.352], [6.137, 3.714, 22.685], [2.224, 3.63, 18.758], [4.663, 10.714, 24.075], [7.574, 1.839, 18.76], [6.083, 8.945, 20.848], [5.808, 1.964, 24.497], [4.369, 5.083, 19.441], [0.886, 3.715, 22.687], [0.887, 10.716, 22.686], [7.25, 5.464, 22.97], [4.155, 2.084, 20.323], [1.999, 1.966, 22.974], [-0.173, 7.095, 20.439], [9.707, 8.968, 20.599], [7.249, 8.965, 22.971], [5.291, 10.798, 20.537], [1.488, 5.672, 20.822], [2.977, 8.892, 17.534], [3.415, 10.716, 22.49], [4.663, 7.214, 24.074], [6.136, 7.214, 22.684], [3.415, 7.217, 22.49], [9.008, 3.326, 18.915], [6.751, 1.926, 20.78], [0.558, 8.965, 24.498], [0.116, 5.22, 18.312], [1.42, 1.787, 20.905], [2.497, 1.773, 19.146], [3.499, 7.365, 19.67], [1.132, 7.558, 18.916], [0.558, 1.964, 24.498], [7.989, 9.447, 17.335], [5.808, 5.463, 24.496], [5.974, 0.495, 18.61], [1.058, 10.509, 18.928], [1.239, 7.28, 15.075], [2.445, 8.811, 19.241], [9.734, 9.763, 12.418], [8.598, 3.571, 14.913], [8.082, 5.353, 17.838], [6.288, 6.584, 16.12], [0.367, 9.327, 11.479], [4.903, 8.603, 15.726], [3.202, 1.227, 17.387], [9.059, 5.499, 20.199], [4.756, 1.251, 13.089], [5.049, 1.967, 14.428], [6.377, 7.775, 13.832], [10.266, 8.316, 15.368], [7.342, 2.991, 15.595], [5.545, 7.424, 15.001], [9.219, 4.838, 18.803], [4.883, 1.036, 15.551], [1.242, 6.013, 14.208], [6.605, 2.315, 14.324], [7.738, 1.978, 16.629], [-0.057, 5.245, 14.519], [4.511, 6.254, 14.532], [6.381, 4.02, 16.072], [2.324, 5.007, 14.636], [9.191, 7.603, 18.651], [4.292, 3.347, 14.461]]}, "run_times": ["melt and quench of 2 cells with the learned potential PET-MAD, 64 runs (171 atoms): 2,592 to 8,457 s each on 4 vCPUs (AMD EPYC, Intel Xeon).", "r²SCAN relaxation, 127 runs (171 atoms): 116 to 1,870 s each on 16 vCPUs (AMD EPYC, Intel Xeon).", "HSE06 single point, 4 runs (171 atoms): 499 to 594 s each on 16 vCPUs (AMD EPYC)."]}